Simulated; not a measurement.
{"material": "amorphous Hf₀.₆Nb₀.₄O₂.₂ on monolayer MoS₂", "family": "amorphous insulators on monolayer channels", "design": {"channel": "MoS2", "host": "Hf", "guest": "Nb", "share": 0.4, "nitrogen": 0}, "what": "one cell of amorphous Hf₀.₆Nb₀.₄O₂.₂", "formula": "Hf18Nb12O66", "method": "Quenched from the melt with the learned potential PET-MAD, which also gave the vibrations, and relaxed with its cell in r²SCAN (our DFT code). The gap with vibrations is from one snapshot, so its difference from the gap at rest is noisy. A gap is at Γ. It passes over one filled level for every 20 anions, and up to as many empty ones that are spread over fewer than ten atoms. The optical permittivity is from r²SCAN in VASP.", "check_against_measurements": {"summary": "This method failed its check, against 20 barriers for holes by photoemission on MoS₂ and WS₂ of one or more layers. A change of insulator was 1.31 eV off (root mean square), where 0.5 was allowed and predicting no change gives 1.28. The values were 1.0 eV off, and the worst, one each of TiO₂ and ZnO, 2.5 eV. Three changes of channel on silica were 0.95 eV off, against 0.57. Six conduction edges by internal photoemission were from 0.4 eV too low to 1.4 eV too high. These figures are from before hydrogen was tethered to the anions in the melt. The channel's gap, which the barrier for electrons subtracts, is unchecked, as are the density, the permittivity and the bonds.", "properties": {}}, "caveats": ["By our own rule, a cell is partly crystallised if its cations' strongest Bragg peak is over half a perfect crystal's. Glassy ones have 0.15 to 0.4 of it, and some lie between.", "The hybrid's gaps of these glasses can miss those of real films by about 2 eV either way. Silica's is 9.9 eV against a measured 8.9 (Afanas'ev and Stesmans, 2000)."], "quench_ps": 13.8, "partly_crystallised": false, "density_g_cm3": 5.724, "optical_permittivity_zz": 3.685, "gap_ev": {"r2scan": 3.669, "hse06": 4.73, "dielectric_dependent_pbe0": 5.696, "dielectric_dependent_pbe0_with_vibrations": 5.424}, "cations": {"Hf": {"anions_around": 6.111, "median_bond_angstrom": 2.101}, "Nb": {"anions_around": 5.417, "median_bond_angstrom": 1.945}}, "largest_force_left_ev_angstrom": 0.046, "structure_from_learned_potential": {"lattice_angstrom": [[11.755, 0.0, 0.0], [0.0, 11.755, 0.0], [0.0, 0.0, 11.755]], "sites_fractional": [["O", 0.3507, 0.9556, 0.3009], ["Nb", 0.3631, 0.8859, 0.445], ["O", 0.1513, 0.8465, 0.7091], ["O", 0.3259, 0.3775, 0.6573], ["Hf", 0.9846, 0.4785, 0.1335], ["Nb", 0.542, 0.3833, 0.9746], ["O", 0.6129, 0.3746, 0.2391], ["O", 0.5538, 0.1633, 0.2995], ["O", 0.7245, 0.0909, 0.0336], ["O", 0.5469, 0.4303, 0.8255], ["Hf", 0.9311, 0.9814, 0.2691], ["O", 0.2686, 0.7606, 0.4029], ["Nb", 0.2934, 0.9222, 0.7019], ["O", 0.6994, 0.7993, 0.3085], ["O", 0.8742, 0.9201, 0.8707], ["Hf", 0.2555, 0.9596, 0.9678], ["Hf", 0.1344, 0.7265, 0.2822], ["O", 0.5838, 0.5131, 0.0529], ["Hf", 0.3384, 0.2237, 0.0045], ["O", 0.0977, 0.34, 0.7521], ["O", 0.5222, 0.2212, 0.0329], ["Hf", 0.8527, 0.0995, 0.5695], ["O", 0.9992, 0.6493, 0.1949], ["O", 0.7835, 0.0872, 0.7275], ["O", 0.9467, 0.4351, 0.2908], ["O", 0.268, 0.0742, 0.7334], ["O", 0.7681, 0.044, 0.2886], ["O", 0.3947, 0.6008, 0.7456], ["O", 0.3456, 0.5294, 0.4941], ["O", 0.1777, 0.1241, 0.3471], ["Hf", 0.2035, 0.0125, 0.2249], ["O", 0.0787, 0.4441, 0.5348], ["O", 0.0955, 0.8952, 0.2868], ["O", 0.757, 0.588, 0.1929], ["O", 0.2363, 0.8773, 0.1054], ["O", 0.1939, 0.2316, 0.5667], ["O", 0.8592, 0.3779, 0.789], ["O", 0.7554, 0.9523, 0.5091], ["O", 0.1419, 0.4706, 0.0873], ["Nb", 0.7825, 0.0445, 0.8793], ["Hf", 0.2468, 0.386, 0.4881], ["Hf", 0.55, 0.8352, 0.2662], ["O", 0.2066, 0.4063, 0.3259], ["O", 0.0238, 0.0701, 0.1566], ["O", 0.6221, 0.5532, 0.389], ["Nb", 0.6113, 0.5341, 0.2152], ["O", 0.8775, 0.489, 0.0016], ["Hf", 0.0511, 0.152, 0.0072], ["Nb", 0.8227, 0.8093, 0.5135], ["O", 0.4018, 0.3054, 0.4308], ["O", 0.2342, 0.9662, 0.5199], ["O", 0.3995, 0.0585, 0.975], ["O", 0.9153, 0.8287, 0.6364], ["O", 0.4327, 0.4754, 0.2688], ["O", 0.3858, 0.4017, 0.0313], ["Nb", 0.7044, 0.5623, 0.5226], ["Hf", 0.8444, 0.7289, 0.2488], ["O", 0.9311, 0.2454, 0.5683], ["O", 0.9775, 0.3052, 0.0569], ["O", 0.3345, 0.8713, 0.8453], ["Hf", 0.969, 0.5235, 0.4274], ["O", 0.5527, 0.9425, 0.1292], ["O", 0.4148, 0.8856, 0.6042], ["O", 0.0748, 0.6496, 0.4123], ["O", 0.5381, 0.9572, 0.4022], ["O", 0.8368, 0.6453, 0.4207], ["Hf", 0.1213, 0.0947, 0.4985], ["O", 0.4746, 0.7611, 0.412], ["O", 0.9116, 0.8353, 0.3789], ["O", 0.8763, 0.864, 0.161], ["O", 0.7073, 0.1672, 0.4984], ["O", 0.5126, 0.6723, 0.2193], ["O", 0.3484, 0.2719, 0.1908], ["Nb", 0.4495, 0.4757, 0.6989], ["O", 0.22, 0.1051, 0.0794], ["Hf", 0.3858, 0.6226, 0.3628], ["O", 0.0137, 0.0484, 0.6504], ["Nb", 0.5687, 0.0551, 0.0187], ["O", 0.7035, 0.3259, 0.975], ["O", 0.901, 0.1642, 0.9129], ["O", 0.0959, 0.998, 0.9034], ["O", 0.5874, 0.4957, 0.6087], ["Nb", 0.6524, 0.0706, 0.3881], ["Hf", 0.0119, 0.9249, 0.7579], ["Nb", 0.4687, 0.3001, 0.2925], ["Hf", 0.277, 0.4504, 0.1797], ["O", 0.8455, 0.4802, 0.5566], ["Hf", 0.9697, 0.3743, 0.657], ["O", 0.3807, 0.271, 0.8476], ["O", 0.2649, 0.6199, 0.234], ["O", 0.182, 0.2264, 0.9194], ["O", 0.9611, 0.0596, 0.4323], ["Hf", 0.2406, 0.2503, 0.7497], ["O", 0.7035, 0.7102, 0.5798], ["Nb", 0.8545, 0.3438, 0.9415], ["O", 0.618, 0.999, 0.8777]]}, "structure_after_r2scan": {"lattice_angstrom": [[11.206, 0.59, -0.071], [0.59, 11.898, -0.186], [-0.071, -0.186, 11.748]], "sites_fractional": [["O", 0.3585, 0.9249, 0.2975], ["Nb", 0.3753, 0.8814, 0.4559], ["O", 0.1814, 0.8477, 0.7209], ["O", 0.3257, 0.3923, 0.6645], ["Hf", 0.9431, 0.4507, 0.1377], ["Nb", 0.4968, 0.3888, 0.9437], ["O", 0.6322, 0.368, 0.2438], ["O", 0.554, 0.1467, 0.2664], ["O", 0.7409, 0.1002, 0.0414], ["O", 0.4845, 0.4782, 0.8201], ["Hf", 0.9377, 0.9608, 0.2604], ["O", 0.278, 0.7558, 0.4359], ["Nb", 0.3209, 0.9207, 0.7095], ["O", 0.6936, 0.8036, 0.2968], ["O", 0.8673, 0.9291, 0.8591], ["Hf", 0.2789, 0.9848, 0.9578], ["Hf", 0.1198, 0.727, 0.3428], ["O", 0.572, 0.4905, 0.0514], ["Hf", 0.3162, 0.2429, 0.0285], ["O", 0.0974, 0.3409, 0.7538], ["O", 0.5096, 0.2465, 0.0756], ["Hf", 0.8504, 0.0944, 0.5628], ["O", 0.0083, 0.6131, 0.2522], ["O", 0.7644, 0.1001, 0.7155], ["O", 0.9333, 0.4068, 0.2938], ["O", 0.2858, 0.0741, 0.7492], ["O", 0.7657, 0.0225, 0.2797], ["O", 0.365, 0.6571, 0.6961], ["O", 0.3701, 0.5183, 0.4972], ["O", 0.1854, 0.1176, 0.352], ["Hf", 0.2065, 0.0059, 0.2203], ["O", 0.0876, 0.4271, 0.5394], ["O", 0.1142, 0.8894, 0.2878], ["O", 0.7696, 0.5708, 0.1845], ["O", 0.2743, 0.9008, 0.0896], ["O", 0.2219, 0.2249, 0.5716], ["O", 0.8453, 0.3759, 0.7691], ["O", 0.7695, 0.9462, 0.5063], ["O", 0.1114, 0.4481, 0.0974], ["Nb", 0.7686, 0.0596, 0.8677], ["Hf", 0.2655, 0.3739, 0.4953], ["Hf", 0.5307, 0.834, 0.2494], ["O", 0.1842, 0.439, 0.3486], ["O", 0.0192, 0.0517, 0.1497], ["O", 0.6106, 0.5546, 0.3847], ["Nb", 0.6134, 0.5216, 0.2011], ["O", 0.8361, 0.4729, 0.9901], ["Hf", 0.0418, 0.1458, 0.0088], ["Nb", 0.8425, 0.7977, 0.5173], ["O", 0.4207, 0.3003, 0.4104], ["O", 0.243, 0.9702, 0.5344], ["O", 0.4053, 0.0871, 0.9962], ["O", 0.9366, 0.815, 0.6415], ["O", 0.4332, 0.4752, 0.2582], ["O", 0.3512, 0.4218, 0.0342], ["Nb", 0.7086, 0.572, 0.5136], ["Hf", 0.8432, 0.7159, 0.2478], ["O", 0.9585, 0.2237, 0.559], ["O", 0.9442, 0.2942, 0.0562], ["O", 0.3782, 0.8816, 0.8522], ["Hf", 0.9966, 0.5115, 0.4111], ["O", 0.562, 0.9497, 0.132], ["O", 0.4467, 0.8804, 0.6069], ["O", 0.073, 0.6488, 0.4719], ["O", 0.532, 0.9608, 0.4071], ["O", 0.8382, 0.6414, 0.4154], ["Hf", 0.1188, 0.1032, 0.4999], ["O", 0.4926, 0.7566, 0.4089], ["O", 0.9326, 0.8156, 0.3741], ["O", 0.8984, 0.8334, 0.1573], ["O", 0.6997, 0.1648, 0.482], ["O", 0.5092, 0.6688, 0.2098], ["O", 0.3198, 0.2968, 0.2009], ["Nb", 0.4287, 0.5233, 0.6649], ["O", 0.2082, 0.126, 0.0965], ["Hf", 0.4049, 0.6203, 0.368], ["O", 0.0125, 0.0346, 0.6505], ["Nb", 0.5791, 0.0817, 0.0535], ["O", 0.6621, 0.3103, 0.9167], ["O", 0.8939, 0.1687, 0.8943], ["O", 0.0989, 0.001, 0.9055], ["O", 0.5937, 0.5287, 0.6142], ["Nb", 0.6466, 0.0601, 0.3794], ["Hf", 0.0222, 0.9202, 0.7605], ["Nb", 0.4799, 0.3007, 0.2656], ["Hf", 0.2501, 0.4703, 0.1927], ["O", 0.8516, 0.4734, 0.5398], ["Hf", 0.9688, 0.365, 0.6434], ["O", 0.3923, 0.2807, 0.868], ["O", 0.2572, 0.6321, 0.2571], ["O", 0.1798, 0.2166, 0.9161], ["O", 0.9647, 0.0452, 0.4259], ["Hf", 0.2528, 0.2544, 0.7517], ["O", 0.7169, 0.7188, 0.5796], ["Nb", 0.824, 0.3369, 0.9165], ["O", 0.6059, 0.0344, 0.8952]]}, "run_times": ["r²SCAN and HSE06 on the channel in our DFT code, 2 runs (3 to 12 atoms): 8 to 30 s each on 16 vCPUs (AMD EPYC, Intel Xeon).", "melt, quench and vibrations of the glass with PET-MAD, 6 runs (96 atoms): 1,964 to 2,461 s each on 4 vCPUs (AMD EPYC).", "r²SCAN relaxation of the glass in our DFT code, 6 runs (96 atoms): 124 to 821 s each on 16 vCPUs (AMD EPYC).", "levels of the glass in our DFT code, once with HSE06 and twice with dielectric-dependent PBE0, 6 runs (96 atoms): 454 to 756 s each on 16 vCPUs (AMD EPYC, Intel Xeon).", "melt and quench of the film with PET-MAD, 16 runs (124 atoms): 992 to 2,353 s each on 4 vCPUs (AMD EPYC, Intel Xeon).", "relaxation of the sheet on the film with PET-MAD and D3, 16 runs (160 atoms): 532 to 794 s each on 4 vCPUs (AMD EPYC).", "r²SCAN+rVV10 relaxation of the stack in our DFT code, 16 runs (160 atoms): 77 to 261 s each on 16 vCPUs (AMD EPYC, Intel Xeon)."]}